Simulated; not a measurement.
{"formula": "CuAgAu2", "space_group": "Pmm2", "property": "plasma frequency and Fermi velocity", "method": {"name": "r²SCAN", "program": "The DFT code and BoltzTraP2 26.3.1", "known_error": "In our tests on 28 metals, its plasma frequencies missed the measured ones by 13% in the median and were mostly too high, most of all in the magnets Fe and FeSn, at 1.7 and 2.6 times the measured."}, "notes": ["BoltzTraP2 interpolated the bands from 495 irreducible k-points. The sums over the Fermi surface are at 300 K, without spin–orbit coupling. The plasma frequency is Drude's, unscreened. All electrons are taken to have one mean free path λ, which isn't calculated. Correlations that make electrons heavier are left out."], "structure": {"cell": {"a": 2.828, "b": 4.67, "c": 4.875}, "sites": [["Cu", "1a", 0, 0, 0], ["Ag", "1b", 0, 0.5, 0.3448], ["Au", "1c", 0.5, 0, 0.5031], ["Au", "1d", 0.5, 0.5, 0.8562]], "relaxed_in": "r²SCAN", "starting_structure": "a calculated one from the Alexandria database"}, "values": {"plasma_frequency_eV": 7.91, "rms_fermi_velocity_1e5_m_per_s": 12.1, "resistivity_times_mean_free_path_1e-16_ohm_m2": 9.91, "lowest_plasma_frequency_eV": 7.69, "highest_plasma_frequency_eV": 8.2, "resistivity_times_mean_free_path_along_best_axis_1e-16_ohm_m2": 9.79, "resistivity_times_mean_free_path_along_worst_axis_1e-16_ohm_m2": 10.1}, "ground_state": {"method": "r²SCAN", "program": "dft", "energy_above_hull_meV_per_atom": 58, "magnetic_order": "none"}, "notes_on_the_results": {"notes": ["The plasma frequency is 8.20 eV along b, 7.84 along c and 7.69 along a, with a root mean square of 7.91. On their own k-mesh, these sums have 0.26 states per eV and atom at the Fermi level.", "The resistivity times λ is 9.79 × 10⁻¹⁶ Ω m² along b, 9.81 along c and 10.1 along a, with a harmonic mean of 9.91.", "The remaining notes are on the crystal's structure and ground state.", "The crystal lies 58 meV per atom above another structure of this formula, one from Alexandria in space group P4/mmm."]}, "run_times": {"this_property": ["r²SCAN single point with band energies, 3 runs (4 atoms, 686 k-points): from 24 s (bands at 192 k-points) to 39 s (bands at 495 k-points) on 4 vCPUs (Intel Xeon), summing to 92 s.", "BoltzTraP2, band interpolation and Boltzmann transport, 2 runs (4 atoms, 4 bands): 13 s (192 irreducible k-points) and 16 s (495 irreducible k-points) on 4 vCPUs (Intel Xeon).", "Together these used 8.1 vCPU-minutes."]}}